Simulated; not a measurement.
{"formula": "Y2RhPdGa4", "space_group": "Amm2", "property": "Bader charges", "method": {"name": "r²SCAN, with Bader's analysis of the density", "program": "our DFT code", "known_error": "In our tests on over 100 crystals, our DFT code's and VASP's mean charges of an element differed by 0.01 e in the median, and by about 0.3 e at most, in perchlorates, where our DFT code's match a calculation with all the electrons."}, "notes": ["A Bader charge is not an oxidation state: in a salt it's usually smaller, and in an alloy it also counts how the atoms share the space.", "Our own script averages the atoms' charges, and gives any maximum of the density on a bond between two like atoms of a non-metal or metalloid to those atoms.", "Electrons between the atoms, as in an electride, count as an atom's unless the density has a maximum there."], "values": {"mean_charges_e": {"Y": 1.69, "Rh": -1.28, "Pd": -1.19, "Ga": -0.23}, "mean_basin_volumes_Å3": {"Y": 15.3, "Rh": 22.0, "Pd": 21.5, "Ga": 17.9}}, "structure": {"cell": {"a": 6.615, "b": 4.35, "c": 10.122}, "sites": [["Y", "2a", 0, 0, 0], ["Y", "2b", 0.5, 0, 0.1676], ["Rh", "2a", 0, 0, 0.2861], ["Pd", "2b", 0.5, 0, 0.8798], ["Ga", "4c", 0.1936, 0, 0.7146], ["Ga", "4c", 0.3042, 0, 0.4504]], "relaxed_in": "r²SCAN", "starting_structure": "a calculated one from the Open Quantum Materials Database"}, "ground_state": {"method": "r²SCAN", "program": "our DFT code", "energy_above_hull_meV_per_atom": 14, "magnetic_order": "none"}, "run_times": {"this_property": ["Our DFT code, r²SCAN single point with Bader charges (8 atoms, 600 k-points): 40 s on 4 vCPUs (AMD EPYC)."]}}